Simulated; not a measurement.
{"formula": "C10H15As5Cu2FeI2", "space_group": "P-1", "property": "effective masses", "method": {"name": "r²SCAN+rVV10 without spin–orbit coupling or phonons, as the bare bands' conductivity masses, averaged over each edge's carriers at 300 K", "program": "The DFT code and BoltzTraP2 26.3.1"}, "notes": ["A carrier's mass is the harmonic mean over directions.", "The distance to the next band is the least at one k-point, among the states within 0.1 eV of the edge.", "A density-of-states mass gives the effective density of states at 300 K, and can lie under the conductivity mass where a band isn't parabolic.", "Spin–orbit coupling on its heavy atoms can change the masses markedly.", "Values are capped at 50 mₑ. A heavier mass is only rough, and the interpolation's noise can make it far too light.", "Coordinates of k are in the reciprocal axes of the conventional cell.", "The remaining notes are on the crystal's structure and ground state.", "r²SCAN binds monovalent Cu in halides too weakly against divalent Cu and the metal, by 0.3 to 0.5 eV for each Cu atom in our tests against measurement. So it makes the real CuCl, CuBr and CuI unstable, and halides with less Cu too stable.", "r²SCAN+rVV10 puts Cu's and Ag's filled d levels too high, so such a compound's gap is typically 0.6 to 1.1 eV too narrow, and can close."], "caution": "Some of these results are doubtful; see the notes after them.", "values": {"electron_mass_mₑ": 9.5, "electron_masses_by_direction_mₑ": {"at 17° from [011]": 5.3, "at 14° from [1−11]": 14, "at 19° from the normal to the bc plane": 17}, "electron_density_of_states_mass_mₑ": 8.2, "effective_density_of_conduction_states_at_300_K_per_cm3": 5.9e+20, "conduction_bottom_at": "near k = (−0.37, 0.38, 0.27)", "distance_to_the_next_conduction_band_eV": 0.01, "hole_mass_mₑ": 24, "hole_masses_by_direction_mₑ": {"at 10° from c": 9.9, "at 3° from a": "over 50", "at 2° from the normal to the ac plane": "over 50"}, "hole_density_of_states_mass_mₑ": 11, "effective_density_of_valence_states_at_300_K_per_cm3": 9.4e+20, "valence_top_at": "near k = (0.28, −0.05, 0.08)", "distance_to_the_next_valence_band_eV": 0.07}, "structure": {"cell": {"a": 8.311, "b": 10.793, "c": 11.477, "alpha": 71.62, "beta": 82.79, "gamma": 78.48}, "sites": [["Fe", "2i", 0.2309, 0.282, 0.2888], ["Cu", "2i", 0.1212, 0.0454, 0.1037], ["Cu", "2i", 0.4397, 0.9335, 0.8955], ["C", "2i", 0.0458, 0.7105, 0.4855], ["C", "2i", 0.0419, 0.439, 0.2985], ["C", "2i", 0.076, 0.3543, 0.4199], ["C", "2i", 0.1193, 0.5257, 0.7572], ["C", "2i", 0.1881, 0.4894, 0.2411], ["C", "2i", 0.203, 0.5859, 0.1166], ["C", "2i", 0.2448, 0.3514, 0.4369], ["C", "2i", 0.313, 0.4356, 0.3269], ["C", "2i", 0.3335, 0.2806, 0.5504], ["C", "2i", 0.4814, 0.4679, 0.3092], ["As", "2i", 0.0568, 0.1158, 0.2894], ["As", "2i", 0.1343, 0.2697, 0.0966], ["As", "2i", 0.2847, 0.0478, 0.4101], ["As", "2i", 0.413, 0.2854, 0.1001], ["As", "2i", 0.4885, 0.8648, 0.7082], ["H", "2i", 0.0121, 0.1974, 0.5781], ["H", "2i", 0.104, 0.6445, 0.4308], ["H", "2i", 0.1041, 0.4922, 0.8575], ["H", "2i", 0.1427, 0.7335, 0.5273], ["H", "2i", 0.14, 0.5629, 0.05], ["H", "2i", 0.1467, 0.6859, 0.119], ["H", "2i", 0.1975, 0.4446, 0.7286], ["H", "2i", 0.1842, 0.6099, 0.7303], ["H", "2i", 0.2834, 0.1925, 0.6048], ["H", "2i", 0.3311, 0.5881, 0.0825], ["H", "2i", 0.3236, 0.3449, 0.6089], ["H", "2i", 0.433, 0.6134, 0.6358], ["H", "2i", 0.4643, 0.2496, 0.5293], ["H", "2i", 0.4714, 0.5104, 0.7869], ["H", "2i", 0.4804, 0.5559, 0.3376], ["I", "2i", 0.1354, 0.0842, 0.8585], ["I", "2i", 0.3969, 0.8629, 0.1426]], "relaxed_in": "r²SCAN+rVV10", "starting_structure": "a measured one from the Crystallography Open Database"}, "ground_state": {"method": "r²SCAN+rVV10", "program": "dft", "energy_above_hull_meV_per_atom": 80, "magnetic_order": "none"}, "notes_on_the_results": {"notes": ["Holes, whose edge lies at a point near k = (0.28, −0.05, 0.08): 9.88 mₑ at 10° from c, 55 at 3° from a and 290 at 2° from the normal to the ac plane, with a harmonic mean of 24.4. Their density-of-states mass, with all bands and valleys, is 11.2 mₑ. At the edge's own wavevector, the next band lies 0.19 eV lower. Among the states within 0.1 eV of the edge, that vertical distance falls to about 0.07 eV.", "HSE06 puts the conduction bottom at zone-boundary point k = (0, 0.5, 0.5), so the electrons' masses may differ from these.", "HSE06 puts the valence top at zone-boundary point k = (0, 0.5, 0.5), so the holes' masses may differ from these.", "With spin–orbit coupling the valence top is at Γ, so the holes' masses may differ from these."], "on_the_method": {"known_error": "We have no test on bands as narrow as its electrons' and holes', whose masses depend strongly on the functional, and whose real carriers often hop as small polarons."}}, "run_times": {"this_property": ["r²SCAN+rVV10 single point with band energies, 6 runs (70 atoms, 12 k-points): from 15 s (bands at 2 k-points) to 6.5 min (bands at 253 k-points) on 16 vCPUs, summing to 13 min.", "BoltzTraP2, band interpolation and Boltzmann transport (70 atoms, 14 bands, 354 irreducible k-points): 6 s on 4 vCPUs (AMD EPYC).", "Together these used 3.4 vCPU-hours."]}}